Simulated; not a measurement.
{"formula": "ErAu", "space_group": "Pm-3m", "property": "relaxed structure and ground state", "method": {"name": "BEEF-vdW", "program": "VASP 6.6.1", "in_general": "The crystal is relaxed with density functional theory in VASP, a plane-wave PAW code, using BEEF-vdW, a nonlocal van der Waals functional that was trained on molecules, solids and surfaces, with spin. DFT starts from a learned potential's guess (PET-MAD or PET-OMat) where that lies near the starting structure, and from the starting structure too where the guess goes far. A few collinear magnetic orders are tried wherever a moment survives, and the relaxation keeps the starting symmetry unless such an order lowers it. All this is at 0 K, for perfectly ordered crystals, without zero-point energy, spin–orbit coupling or a Hubbard U. VASP gives the energies, forces and stresses, and our own optimiser moves the atoms and the cell, with the stress corrected for the finite cutoff.", "caveats": ["Holding 4f in the core can leave false steps in formation energy against La and Lu, which keep it in the valence. We haven't measured them in BEEF-vdW. A frozen 4f shell overstates the lanthanides' contraction. In our r²SCAN tests against measured cells, insulators' volumes were typically 2% too large with Pr or Nd and 1 to 2% too small with Dy to Tm, against 0.5% too large with Y, La or Lu.", "Our PAW files hold the 4f electrons of Er in the core, as those of a trivalent ion, so its 4f moments and levels are left out unless a method treats that shell by name."]}, "notes": ["Er is calculated as trivalent, with its 4f electrons held in the core, so their moment and levels are left out.", "Holding 4f in the core can leave false steps in formation energy against La and Lu, which keep it in the valence. We haven't measured them in BEEF-vdW. A frozen 4f shell overstates the lanthanides' contraction. In our r²SCAN tests against measured cells, insulators' volumes were typically 2% too large with Pr or Nd and 1 to 2% too small with Dy to Tm, against 0.5% too large with Y, La or Lu."], "values": {"volume_Å3_per_atom": 23.07, "density_g_per_cm3": 13.11, "formation_energy_eV_per_atom": -0.849, "band_gap_eV": 0.0, "magnetic_order_without_4f_moments": "none"}, "structure": {"cell": {"a": 3.587}, "sites": [["Er", "1a", 0, 0, 0], ["Au", "1b", 0.5, 0.5, 0.5]], "relaxed_in": "BEEF-vdW", "starting_structure": "a measured one from the Crystallography Open Database", "before_relaxation": {"space_group": "Pm-3m", "cell": {"a": 3.535}, "sites": [["Er", "1a", 0, 0, 0], ["Au", "1b", 0.5, 0.5, 0.5]]}}, "measured": ["Measured at an unlisted temperature: a = 3.535 Å (McMasters et al., Journal of the Less Common Metals, 1971; COD 1510124). The relaxed volume is 4.5% larger."], "notes_on_the_results": {"notes": ["Relaxed ErAu: space group Pm-3m, 2 atoms in the primitive cell, 23.07 Å³ per atom, 13.11 g/cm³", "Neighbours: Er has 8 Au at 3.11 Å and 6 Er at 3.59 Å. Au has 8 Er at 3.11 Å and 6 Au at 3.59 Å.", "Formation energy: −0.849 eV per atom, from hcp Er (space group P6_3/mmc) and fcc Au (space group Fm-3m).", "Magnetism: no moments. No lower state came from starting with parallel or opposed spins. Er's 4f moment is left out, since its 4f electrons are held in the core.", "Band gap (BEEF-vdW): none, so it is a metal. The density of states at the Fermi level, averaged over about 0.1 eV, is 0.50 per eV per atom."]}, "run_times": {"this_calculation": ["VASP, BEEF-vdW single point, 6 runs (light settings): from 12 s (2 atoms, 864 k-points) to 55 s (4 atoms, 432 k-points, spin-polarised) on 16 vCPUs, summing to 3.1 min.", "The learned potential PET-OMat, finite-difference Hessian to precondition DFT's relaxation, 2 runs (2 atoms): 9 s each on 4 vCPUs (Intel Xeon).", "VASP, BEEF-vdW relaxation, 2 runs (2 atoms, 3 steps): 35 s (11×11×11 k-mesh) and 45 s (2,916 k-points) on 16 vCPUs.", "VASP, BEEF-vdW single point with band energies (2 atoms, 11×11×11 k-mesh, bands at 118 k-points): 31 s on 16 vCPUs (AMD EPYC).", "Together these used 80 vCPU-minutes."]}}